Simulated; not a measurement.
{"formula": "Cr2Rh2N", "space_group": "R-3m", "property": "Bader charges", "method": {"name": "r²SCAN, with Bader's analysis of the density", "program": "our DFT code", "known_error": "In our tests on over 100 crystals, our DFT code's and VASP's mean charges of an element differed by 0.01 e in the median, and by about 0.3 e at most, in perchlorates, where our DFT code's match a calculation with all the electrons."}, "notes": ["A Bader charge is not an oxidation state: in a salt it's usually smaller, and in an alloy it also counts how the atoms share the space.", "Our own script averages the atoms' charges, and gives any maximum of the density on a bond between two like atoms of a non-metal or metalloid to those atoms.", "Electrons between the atoms, as in an electride, count as an atom's unless the density has a maximum there.", "The remaining notes are on the crystal's structure and ground state.", "A non-collinear magnetic order, of which none was calculated, may be lower.", "r²SCAN can give a metal moments that are too large, or that the real one lacks, and can choose the wrong order."], "caution": "The crystal's structure or ground state is in some doubt; see the notes after the results.", "values": {"mean_charges_e": {"Cr": 1.12, "Rh": -0.37, "N": -1.51}, "mean_basin_volumes_Å3": {"Cr": 8.9, "Rh": 15.4, "N": 8.9}}, "structure": {"cell": {"a": 2.736, "c": 26.636}, "sites": [["Cr", "6c", 0, 0, 0.3795], ["Rh", "6c", 0, 0, 0.1233], ["N", "3a", 0, 0, 0]], "relaxed_in": "r²SCAN", "starting_structure": "a calculated one, made by putting other elements into a structure from the Materials Project or the Crystallography Open Database and relaxing it with the learned potential PET-OMat"}, "ground_state": {"method": "r²SCAN", "program": "our DFT code", "energy_above_hull_meV_per_atom": 134, "magnetic_order": "antiferromagnetic"}, "notes_on_the_results": {"notes": ["The remaining notes are on the crystal's structure and ground state.", "In its magnetic order, a distortion strains the crystal by up to 0.6% and shifts atoms by up to 0.05 Å, which is averaged out in the structure that is given."]}, "run_times": {"this_property": ["Our DFT code, r²SCAN single point with Bader charges (20 atoms, 600 k-points, spin-polarised): 97 s on 16 vCPUs (AMD EPYC)."]}}